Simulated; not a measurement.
{"formula": "Mg2Cu2SbAs", "space_group": "Pm", "property": "plasma frequency and Fermi velocity", "method": {"name": "r²SCAN", "program": "The DFT code and BoltzTraP2 26.3.1", "known_error": "In our tests on 28 metals, its plasma frequencies missed the measured ones by 13% in the median and were mostly too high, most of all in the magnets Fe and FeSn, at 1.7 and 2.6 times the measured."}, "notes": ["BoltzTraP2 interpolated the bands from 2599 irreducible k-points. The sums over the Fermi surface are at 300 K, without spin–orbit coupling. The plasma frequency is Drude's, unscreened. All electrons are taken to have one mean free path λ, which isn't calculated. Correlations that make electrons heavier are left out."], "caution": "Some of these results are doubtful; see the notes after them.", "values": {"plasma_frequency_eV": 1.23, "rms_fermi_velocity_1e5_m_per_s": 3.8, "resistivity_times_mean_free_path_1e-16_ohm_m2": 132, "lowest_plasma_frequency_eV": 1.16, "highest_plasma_frequency_eV": 1.27, "resistivity_times_mean_free_path_along_best_axis_1e-16_ohm_m2": 124, "resistivity_times_mean_free_path_along_worst_axis_1e-16_ohm_m2": 143}, "structure": {"cell": {"a": 10.445, "b": 4.276, "c": 10.448, "beta": 109.52}, "sites": [["Mg", "1a", 0, 0, 0], ["Mg", "1a", 0.2394, 0, 0.74], ["Mg", "1a", 0.485, 0, 0.4894], ["Mg", "1a", 0.7315, 0, 0.2488], ["Mg", "1b", 0.1212, 0.5, 0.3703], ["Mg", "1b", 0.3635, 0.5, 0.1231], ["Mg", "1b", 0.6056, 0.5, 0.8607], ["Mg", "1b", 0.8666, 0.5, 0.626], ["Cu", "1a", 0.2421, 0, 0.492], ["Cu", "1a", 0.4846, 0, 0.2462], ["Cu", "1a", 0.7389, 0, 0.994], ["Cu", "1a", 0.9962, 0, 0.7535], ["Cu", "1b", 0.1206, 0.5, 0.1225], ["Cu", "1b", 0.3547, 0.5, 0.8636], ["Cu", "1b", 0.6072, 0.5, 0.6096], ["Cu", "1b", 0.858, 0.5, 0.372], ["Sb", "1a", 0.4845, 0, 0.9919], ["Sb", "1a", 0.7371, 0, 0.7414], ["Sb", "1a", 0.9892, 0, 0.4969], ["Sb", "1b", 0.8651, 0.5, 0.1211], ["As", "1a", 0.2425, 0, 0.2464], ["As", "1b", 0.1163, 0.5, 0.874], ["As", "1b", 0.3617, 0.5, 0.6148], ["As", "1b", 0.6089, 0.5, 0.3678]], "relaxed_in": "r²SCAN", "starting_structure": "a calculated one from the Open Quantum Materials Database"}, "ground_state": {"method": "r²SCAN", "program": "dft", "energy_above_hull_meV_per_atom": 65, "magnetic_order": "none"}, "notes_on_the_results": {"notes": ["The plasma frequency is 1.27 eV at 2° from [101], 1.25 along b and 1.16 at 2° from [10−1], with a root mean square of 1.23. On their own k-mesh, these sums have 0.073 states per eV and atom at the Fermi level.", "The resistivity times λ is 124 × 10⁻¹⁶ Ω m² at 3° from [101], 129 along b and 143 at 3° from [10−1], with a harmonic mean of 132.", "In this method it has few carriers, whose number rests on a slight overlap of the bands, so these figures are only rough."]}, "run_times": {"this_property": ["r²SCAN single point with band energies, 13 runs (24 atoms, 120 k-points): from 58 s (bands at 52 k-points) to 12 min (bands at 650 k-points) on 16 vCPUs (Intel Xeon), summing to 76 min.", "BoltzTraP2, band interpolation and Boltzmann transport, 5 runs (24 atoms, 5 bands): from 3 s (52 irreducible k-points) to 38 s (2,599 irreducible k-points) on 4 vCPUs (AMD EPYC), summing to 55 s.", "Together these used 20 vCPU-hours."]}}